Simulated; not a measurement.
{"formula": "Ca4MgNb3N8", "space_group": "R-3m", "property": "optical response and colour of a metal", "method": {"name": "r²SCAN", "program": "dft", "known_error": "In our tests on 21 metals, its reflectance near 633 nm missed the measured one by 4 percentage points in the median, but by 19 to 28 in copper, TiN and AuAl₂, and in an earlier test by 38 in VN."}, "notes": ["The spectrum is that of independent particles, without local fields or spin–orbit coupling. The free electrons' damping isn't calculated, but taken as 0.1 eV. The transitions between bands are smeared by 0.1 eV, and their lifetimes, which would smooth peaks and dips, are left out.", "A reflectance is a flat surface's at normal incidence, and the colour is that of its mirror reflection in daylight. They and ε are means over polarisations. The film is free-standing and has that mean ε, and the sunlight is AM1.5G. The sphere is far smaller than the wavelength, and a value for a range is a mean over photon energy.", "The lowest plasmon is taken as the first energy at which ε₁ rises through zero with an ε₂ under 2, or under 5 if that zero is sharp. The strongest peak of energy loss can lie far higher."], "structure": {"cell": {"a": 6.39, "c": 16.496}, "sites": [["Ca", "3a", 0, 0, 0], ["Ca", "9e", 0.5, 0, 0], ["Mg", "3b", 0, 0, 0.5], ["Nb", "9d", 0.5, 0, 0.5], ["N", "6c", 0, 0, 0.2383], ["N", "18h", 0.1592, 0.8408, 0.0969]], "relaxed_in": "r²SCAN", "starting_structure": "a calculated one from the Alexandria database"}, "values": {"unscreened_plasma_energy_of_free_electrons_eV": 3.19, "least_unscreened_plasma_energy_over_polarisations_eV": 2.95, "polarisation_of_plasmon_and_onset": "across c", "lowest_plasmon_eV": 1.05, "interband_onset_eV": null, "width_of_clear_window_above_plasmon_eV": 0.0, "reflectance_percent": {"450 nm": 35, "550 nm": 28, "633 nm": 26, "650 nm": 25}, "permittivity_at_633_nm": {"ε1": 8.5, "ε2": 2.8}, "interband_ε2": {"0.5 eV": 4.3, "0.75 eV": 0.98, "1 eV": 0.76, "1.25 eV": 1.2, "1.5 eV": 0.74, "2 eV": 2.8, "3 eV": 8.9, "5 eV": 4.2}, "colour_CIELAB": {"L*": 60, "a*": 0, "b*": -8, "C*": 8}, "sunlight_absorbed_by_an_opaque_piece_percent": 69, "daylight_through_a_10_nm_film_percent": 58, "width_of_hyperbolic_range_eV": 0.0, "absorption_of_a_small_sphere_in_water_um2_per_um3": {"400 to 700 nm": 7.8, "700 to 1350 nm": 7.6}, "mean_interband_ε2_from_800_to_2500_nm": 1.2}, "ground_state": {"method": "r²SCAN", "program": "dft", "energy_above_hull_meV_per_atom": 49, "magnetic_order": "none"}, "notes_on_the_results": {"notes": ["The free electrons' plasma energy is 3.19 eV (3.3 across c and 3.0 along c). The plasmon is given for light polarised across c, where the crystal conducts best. With the transitions between bands, the lowest plasmon lies at 1.05 eV, where that polarisation's ε₁ rises through zero and ε₂, with the free electrons' part, is 2.0. With such a loss a zero counts only if its width is under a fifth of its energy, and this one's width is 0.20 eV, which depends on the assumed damping. By axis, the lowest plasmons are: 1.05 eV across c and 1.02 eV along c.", "Up to 8 eV, the mean ε₂ of the transitions between bands has local peaks of 1.3 at 1.2 eV, 9.4 at 2.9 eV and 8.5 at 6.8 eV. For light polarised across c, the ε₂ of the transitions between bands is already over 1 at 0.3 eV, the lowest energy that is looked at, so no onset is given. But it falls under 1 higher up. Counting only energies below 5 eV, it stays there longest from 1.33 eV, and that stretch ends at 1.56 eV. It is over 1 at the plasmon, so no clear window, in which it would stay under 1, opens there.", "At 633 nm, depending on the polarisation, it reflects 28% across c and 21% along c, a contrast of 6 points by the unrounded values.", "Between 0.5 and 5 eV, a small sphere of it in water absorbs with its most prominent peak at 0.91 eV, where its cross-section for each volume is 42 μm² per μm³ and ε is −2.4 + 1.4i for the polarisation that absorbs most. The sphere's plasmon needs ε₁ near −3.5 and a small ε₂.", "The remaining notes are on the crystal's structure and ground state.", "The ground state's Fermi level lies about 0.9 eV above a gap of about 0.3 eV, with 1 electron between them for every 16 atoms."]}, "run_times": {"this_property": ["r²SCAN single point with independent-particle optics (16 atoms, 7×7×7 k-mesh, 165 bands, k·p interpolation between the k-points): 1.9 min on 4 vCPUs (Intel Xeon)."]}}